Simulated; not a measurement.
{"formula": "BaMg6Ag4", "space_group": "P-6m2", "property": "phonon-limited electrical resistivity", "method": {"name": "Harmonic phonons and their coupling to the electrons by linear response in r²SCAN, without spin–orbit coupling, and then the Boltzmann equation, whose result our own script scales to the converged plasma energy", "program": "dft", "known_error": "In our tests it gave 0.35 to 1.6 times the measured resistivities of 37 compounds, and typically 0.85 times."}, "notes": ["The mesh of phonons stands for a supercell 14 Å wide. The electrons' smearing of 0.4 eV, with which the phonons were calculated, can hide a weak charge-density wave. For the sums over the Fermi surface, the phonons and their coupling were interpolated onto a much denser mesh.", "The resistivity that is given without an axis is the inverse of the conductivity's mean over directions, the mean free path is a mean too, and the plasma energy a root mean square.", "In our tests on 20 superconductors, λ in r²SCAN was typically 1.5 times the value inferred from experiment."], "structure": {"cell": {"a": 7.949, "c": 4.58}, "sites": [["Ba", "1a", 0, 0, 0], ["Mg", "3j", 0.5332, 0.4668, 0], ["Mg", "3k", 0.2053, 0.7947, 0.5], ["Ag", "1c", "1/3", "2/3", 0], ["Ag", "3k", 0.7912, 0.2088, 0.5]], "relaxed_in": "r²SCAN", "starting_structure": "a calculated one from the Alexandria database"}, "values": {"resistivity_300K_microohm_cm": 23, "resistivity_by_axis_300K_microohm_cm": {"a": 31, "c": 15}, "resistivity_rise_300K_percent_per_K": 0.35, "resistivity_77K_microohm_cm": 4.2, "resistivity_of_8nm_wire_along_best_of_three_axes_300K_microohm_cm": 24, "current_weighted_mean_free_path_300K_nm": 6.7, "drude_lifetime_300K_fs": 10, "electronic_thermal_conductivity_by_wiedemann_franz_300K_W_per_m_K": 32, "plasma_energy_eV": 4.6, "plasma_energy_by_axis_eV": {"a": 3.9, "c": 5.7}, "root_mean_square_fermi_speed_1e6_m_per_s": 0.54, "states_of_both_spins_at_fermi_level_per_eV_per_atom": 0.64, "electron_phonon_coupling_lambda": 0.47, "transport_electron_phonon_coupling": 0.45, "phonon_energy_below_which_half_of_the_transport_coupling_lies_meV": 9.7, "phonon_energy_below_which_half_of_the_resistivity_at_77K_lies_meV": 8.6}, "ground_state": {"method": "r²SCAN", "program": "dft", "energy_above_hull_meV_per_atom": 31, "magnetic_order": "none"}, "notes_on_the_results": {"notes": ["In μΩ cm, the resistivity is 1207 times the transport coupling, λ_tr, over the square of the plasma energy in eV, times 0.97 for how fully 300 K excites the phonons, and times 0.91 for the rest: the current favours the states that scatter least, and the bands change within kT of the Fermi level. The rise with temperature and the value at 77 K are by Ziman's formula, which at 77 K lay 10 to 80% above the full Boltzmann equation in our tests.", "The wire is a square one along c, the best of three directions at right angles, whose walls scatter every electron diffusely. Wires in other directions may differ: in our two tests on cubic metals, they gave up to 7% more in NiAl, and about twice as much in ReO₃.", "The mean free path isn't scaled to the converged plasma energy, and its convergence with the mesh for the Fermi surface wasn't checked. With an eighth of the points on the mesh for the Fermi surface, the resistivity comes out within 1%, and changes by up to 2% along single directions, and the wire's differs by 1%. The density of states on the mesh for the Fermi surface is 4% above the converged one, so λ is probably about as much too high. The figure that is given for the states at the Fermi level is the converged one, and not the mesh's. The phonons' own mesh wasn't refined. At q = (0, 0, 0.5) and q = (0.5, 0, 0.5) in the reciprocal axes of the cell that is given, where a distortion would double the primitive cell, the phonons are merely interpolated, so an instability there could be missed."]}, "run_times": {"this_property": ["r²SCAN single point, 2 runs (11 atoms): 10 s (45 k-points) and 54 s (539 k-points) on 4 vCPUs (Intel Xeon).", "r²SCAN relaxation (11 atoms, 200 k-points, 2 steps): 9 s on 16 vCPUs (Intel Xeon).", "r²SCAN DFPT electron–phonon coupling with its ground state, Boltzmann resistivity and Eliashberg equations (11 atoms, 96 k-points, 12-point q-mesh, 2,592-point fine k- and q-mesh): 12 min on 60 vCPUs (Intel Xeon).", "Together these used 12 vCPU-hours."]}}